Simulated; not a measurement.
{"formula": "C18H26N4O12Zn", "space_group": "P-1", "property": "orbital make-up of the electronic states", "method": {"name": "r²SCAN+rVV10, with Löwdin's projections of the states", "program": "our DFT code", "known_error": "In our tests on 61 crystals, our DFT code and VASP agreed within 0.05 eV on a centre and 1 point on a share nine times in ten, but another choice of orbitals often changes a share by 10 to 60% of itself, and typically moves a centre by 0.1 eV, or by 0.3 for an early metal's d and 0.7 for a metal's p."}, "notes": ["Our DFT code projects the states on free atoms' orbitals, made orthogonal by Löwdin's method, and our own script averages over energy, so counts and shares are approximate.", "A shell's centre is the mean energy of the middle 80% of its filled states, over all its element's atoms, and its marks are the means around their 10% and 90% points. Its count includes its share of the bonds, so a formally empty shell has one too.", "In our tests against measurement (in arXiv:1505.05245 and arXiv:2007.11150), r²SCAN put the d states of Zn and Cd 1.6 to 3.2 eV too high.", "Energies are from the valence-band top, and states are counted down to −12 eV, or −17 for Zn 3d. A shell may have gaps between its marks, so its centre is a mean and needn't be a level. Weight in a distant band can pull a mark far out, and the centre too.", "The shares of the highest filled and the lowest empty state are means over any states that are degenerate with them. Those within 0.3 eV can differ, since a flatter band nearby can outweigh that state.", "The rest of the states lies in shells that aren't named, such as most elements' outer s, or in no orbital, as between the atoms. Most metals' empty p shells aren't projected on, so their neighbours' counts and shares take in part of that weight.", "The remaining notes are on the crystal's structure and ground state.", "The gap in r²SCAN+rVV10 is typically 20 to 30% too narrow, by our tests."], "caution": "Some of these results are doubtful; see the notes after them.", "values": {"filled_shells": {"N 2p": {"electrons_per_atom": 3.7, "centre_eV": -5.99, "lower_mark_eV": -10.3, "upper_mark_eV": -1.9}, "H 1s": {"electrons_per_atom": 0.6, "centre_eV": -6.13, "lower_mark_eV": -9.9, "upper_mark_eV": -3.3}, "Zn 3d": {"electrons_per_atom": 10.0, "centre_eV": -4.08, "lower_mark_eV": -5.6, "upper_mark_eV": -2.4}, "C 2p": {"electrons_per_atom": 2.6, "centre_eV": -5.37, "lower_mark_eV": -10.1, "upper_mark_eV": -1.6}, "O 2p": {"electrons_per_atom": 4.8, "centre_eV": -3.25, "lower_mark_eV": -7.3, "upper_mark_eV": -0.7}}, "shares_within_0.3_eV_of_the_valence_band_top_percent": {"O 2p": 57, "N 2p": 16, "Zn 3d": 14, "C 2p": 6, "H 1s": 1, "the rest": 6}, "shares_within_0.3_eV_of_the_conduction_band_bottom_percent": {"C 2p": 64, "N 2p": 20, "O 2p": 12, "the rest": 4}, "shares_of_the_highest_filled_state_percent": {"O 2p": 55, "N 2p": 17, "Zn 3d": 14, "C 2p": 6, "H 1s": 1, "the rest": 6}, "shares_of_the_lowest_empty_state_percent": {"C 2p": 63, "N 2p": 20, "O 2p": 13, "the rest": 4}}, "structure": {"cell": {"a": 6.577, "b": 8.204, "c": 10.206, "alpha": 78.91, "beta": 80.72, "gamma": 72}, "sites": [["N", "2i", 0.1717, 0.8733, 0.567], ["N", "2i", 0.288, 0.8209, 0.0326], ["H", "2i", 0.0607, 0.4959, 0.6881], ["H", "2i", 0.0676, 0.6914, 0.4939], ["H", "2i", 0.0968, 0.8503, 0.6635], ["H", "2i", 0.1561, 0.8467, 0.3704], ["H", "2i", 0.1392, 0.4768, 0.9383], ["H", "2i", 0.1766, 0.2967, 0.7231], ["H", "2i", 0.1913, 0.674, 0.2049], ["H", "2i", 0.2476, 0.0894, 0.6052], ["H", "2i", 0.2565, 0.0738, 0.4335], ["H", "2i", 0.3326, 0.7941, 0.5664], ["H", "2i", 0.3321, 0.3362, 0.3634], ["H", "2i", 0.3354, 0.3707, 0.5086], ["H", "2i", 0.4383, 0.5189, 0.7656], ["Zn", "1a", 0, 0, 0], ["C", "2i", 0.0632, 0.8271, 0.4679], ["C", "2i", 0.1613, 0.2413, 0.1638], ["C", "2i", 0.1666, 0.0594, 0.5323], ["C", "2i", 0.301, 0.3926, 0.9481], ["C", "2i", 0.3276, 0.6905, 0.1338], ["C", "2i", 0.3422, 0.2584, 0.056], ["C", "2i", 0.3869, 0.0033, 0.8314], ["C", "2i", 0.4478, 0.8482, 0.9393], ["C", "2i", 0.4662, 0.4186, 0.8519], ["O", "2i", 0.0342, 0.1603, 0.1498], ["O", "2i", 0.1385, 0.3252, 0.259], ["O", "2i", 0.1513, 0.394, 0.6496], ["O", "2i", 0.1911, 0.0977, 0.8429], ["O", "2i", 0.4261, 0.3481, 0.4237], ["O", "2i", 0.4736, 0.9699, 0.2598]], "relaxed_in": "r²SCAN+rVV10", "starting_structure": "a measured one from the Crystallography Open Database"}, "ground_state": {"method": "r²SCAN+rVV10", "program": "our DFT code", "energy_above_hull_meV_per_atom": 141, "magnetic_order": "none"}, "notes_on_the_results": {"notes": ["What a shell has below the lowest energy that is counted, as in the 2s bands of N, O and F, is left out, so its count can be short. That limit may run through a band here, so the marks and centres of N 2p and C 2p may depend on it."]}, "run_times": {"this_property": ["Our DFT code, r²SCAN+rVV10 single point with density of states (61 atoms, 48 k-points, 432-point k-mesh for the density of states): 2.3 min on 16 vCPUs (AMD EPYC)."]}}